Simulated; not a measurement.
{"formula": "BiRhBr6", "space_group": "C2", "property": "orbital make-up of the electronic states", "method": {"name": "r²SCAN+rVV10, with Löwdin's projections of the states", "program": "our DFT code", "known_error": "In our tests on 61 crystals, our DFT code and VASP agreed within 0.05 eV on a centre and 1 point on a share nine times in ten, but another choice of orbitals often changes a share by 10 to 60% of itself, and typically moves a centre by 0.1 eV, or by 0.3 for an early metal's d and 0.7 for a metal's p."}, "notes": ["Our DFT code projects the states on free atoms' orbitals, made orthogonal by Löwdin's method, and our own script averages over energy, so counts and shares are approximate.", "A shell's centre is the mean energy of the middle 80% of its filled states, over all its element's atoms, and its marks are the means around their 10% and 90% points. Its count includes its share of the bonds, so a formally empty shell has one too.", "Energies are from the valence-band top, and states are counted down to −12 eV, or −17 for Bi 6s, Bi 6p and Br 4p. A shell may have gaps between its marks, so its centre is a mean and needn't be a level. Weight in a distant band can pull a mark far out, and the centre too.", "The shares of the highest filled and the lowest empty state are means over any states that are degenerate with them. Those within 0.3 eV can differ, since a flatter band nearby can outweigh that state.", "The rest of the states lies in shells that aren't named, such as most elements' outer s, or in no orbital, as between the atoms. Most metals' empty p shells aren't projected on, so their neighbours' counts and shares take in part of that weight.", "These states are calculated without spin–orbit coupling, which would split Bi 6p and Br 4p.", "The remaining notes are on the crystal's structure and ground state.", "In our tests on compounds of Rh, Ir, Pd, Pt or Au with oxygen or a halogen, the gap in r²SCAN+rVV10 was typically 30 to 50% narrower than HSE06's, which may itself be too wide."], "values": {"filled_shells": {"Bi 6s": {"electrons_per_atom": 2.0, "centre_eV": -9.92, "lower_mark_eV": -12.9, "upper_mark_eV": -3.1}, "Bi 6p": {"electrons_per_atom": 2.0, "centre_eV": null, "lower_mark_eV": null, "upper_mark_eV": -2.0}, "Rh 4d": {"electrons_per_atom": 7.8, "centre_eV": -2.26, "lower_mark_eV": -4.3, "upper_mark_eV": -0.4}, "Br 4p": {"electrons_per_atom": 5.3, "centre_eV": -2.49, "lower_mark_eV": -4.4, "upper_mark_eV": -0.8}}, "shares_within_0.3_eV_of_the_valence_band_top_percent": {"Br 4p": 55, "Rh 4d": 38, "Bi 6s": 6, "the rest": 1}, "shares_within_0.3_eV_of_the_conduction_band_bottom_percent": {"Rh 4d": 47, "Br 4p": 44, "Bi 6p": 4, "the rest": 5}, "shares_of_the_highest_filled_state_percent": {"Br 4p": 59, "Rh 4d": 33, "Bi 6s": 7}, "shares_of_the_lowest_empty_state_percent": {"Rh 4d": 50, "Br 4p": 41, "Bi 6p": 5, "the rest": 5}}, "structure": {"cell": {"a": 6.79, "b": 11.78, "c": 6.545, "beta": 109.93}, "sites": [["Bi", "2a", 0, 0, 0], ["Rh", "2a", 0, 0.6676, 0], ["Br", "4c", 0.2206, 0.6717, 0.7629], ["Br", "4c", 0.2311, 0.8125, 0.249], ["Br", "4c", 0.2219, 0.5182, 0.2453]], "relaxed_in": "r²SCAN+rVV10", "starting_structure": "a calculated one from the Open Quantum Materials Database"}, "ground_state": {"method": "r²SCAN+rVV10", "program": "our DFT code", "energy_above_hull_meV_per_atom": 32, "magnetic_order": "none"}, "notes_on_the_results": {"notes": ["Part of Bi 6p lies far down, among the s bands, which pull its lower mark down to −13.1 eV, and can pull its centre too, which comes out at −4.56 eV, so neither is given as a value."]}, "run_times": {"this_property": ["Our DFT code, r²SCAN+rVV10 single point with density of states (8 atoms, 100 k-points, 900-point k-mesh for the density of states): 62 s on 16 vCPUs (Intel Xeon)."]}}